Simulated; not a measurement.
{"formula": "NaTa3O8", "space_group": "Ibam", "property": "point defect", "of": {"defect": "O vacancy", "site": ["O", "16k", 0.1947, 0.358, 0.2968]}, "method": {"name": "HSE06 supercell at one k-point, with the atoms held where r²SCAN left them after a search in PBEsol, and corrected for its size", "program": "VASP 6.6.1, with our DFT code for the band gap and the permittivities, and pydefect 0.10.1 for the correction", "known_error": "Seven anion vacancies' levels were 0.5 eV from measured ones on average."}, "notes": ["Charges from +2 to 0 were calculated, in a supercell of 96 atoms whose images lie 10.1 Å apart. There, at one mean-value k-point, away from Γ, VASP relaxed nine defect structures with PBEsol, and then, with r²SCAN, the best at each charge that the defect held. A relaxation stops, often at its first step in the second functional, once it is predicted to gain under 4 meV more in the first or 8 meV in the second, and that gain is counted. One that runs out of steps may have up to 50 meV left. The size correction (after Kumagai and Oba) uses a static permittivity of 22 to 74 by axis. Of three sites it is on the one that is lowest at a charge of +2, by 0.04 and 1.17 eV in PBEsol. Its other charges were started only there, and on another site its levels may differ.", "VASP then ran HSE06 on three of the defect's structures and on the perfect cell, with the atoms held. Those are the states that were stable in r²SCAN or might become so, and the hybrid hasn't tested any other charge. The valence-band top is the perfect cell's highest level, moved by r²SCAN's step from its k-point to the true top, and the gap of 4.2 eV is HSE06's by our DFT code. These values leave out spin–orbit coupling, which hardly changes the ground state's gap.", "In such a compound of Ta, HSE06's gap may be too wide as well as too narrow, and the levels' depths err with it.", "The remaining notes are on the crystal's structure and ground state.", "A real form can lie above another if it is made at high pressure or temperature. DFT can also misrank two forms, as r²SCAN puts rutile above anatase, and hcp Co above bcc.", "In a wide-gap oxide of Ti, V, Nb, Ta, Mo or W, the gap in r²SCAN is typically 0 to 15% below the measured edge of absorption, by our tests."], "caution": "Some of these results are doubtful; see the notes after them.", "values": {"host_band_gap_eV": 4.23, "stable_charges": [2, 1, 0], "further_charges_may_be_stable": true, "transition_levels": [{"charges": "+2/+1", "above_valence_band_eV": 3.69, "below_conduction_band_eV": 0.54}, {"charges": "+1/0", "above_valence_band_eV": null, "below_conduction_band_eV": null}]}, "structure": {"cell": {"a": 7.244, "b": 10.411, "c": 7.024}, "sites": [["Na", "4a", 0, 0, 0.25], ["Ta", "4b", 0.5, 0, 0.25], ["Ta", "8j", 0.2395, 0.2628, 0], ["O", "8j", 0.0112, 0.8272, 0], ["O", "8j", 0.115, 0.4298, 0], ["O", "16k", 0.1947, 0.358, 0.2968]], "relaxed_in": "r²SCAN", "starting_structure": "a measured one from the Crystallography Open Database"}, "ground_state": {"method": "r²SCAN", "program": "our DFT code", "energy_above_hull_meV_per_atom": 8, "magnetic_order": "none"}, "notes_on_the_results": {"notes": ["As the Fermi level rises through the gap, the defect's charge goes from +2 to +1, then 0. (+2/+1) lies 3.69 eV above the valence-band top and 0.54 eV below the conduction-band bottom. (+1/0) isn't settled: at a charge of 0, a further electron may well be held like the one before it, but this method can't show by how much. It isn't known whether the defect can turn negative.", "Counting from the valence-band top, the study from r²SCAN's energies, in the same gap, has (+2/+1) at 3.47 eV; (+1/0) not settled. That study's energy at a charge of +1 isn't plain r²SCAN's, whose self-interaction tends to spread a carrier. The trapped electron's energy is taken from its orbital, as calculated in the same structure without that carrier. Not all of that study's levels are settled.", "At a charge of +2, one O atom nearby moves 1.2 Å, to lie between two empty sites, and then has 2 Ta at 1.93 Å. At a charge of +1, with one unpaired electron and 51% of the atoms' spin on one Ta, one O atom nearby moves 2.1 Å, into the empty site (so that the vacancy is then on that atom's site), and then has 3 Ta at 2.00 to 2.16 Å.", "With self-interaction taken out, the study in r²SCAN traps an electron 0.76 eV from the conduction-band bottom, at a charge of +1. Methods can differ by half an eV or more on such a carrier, even on one structure.", "These further numbers aren't settled. By HSE06's own states, at +2, +1 and 0, (+1/0) lies 0.30 eV inside the conduction band.", "At a charge of +1 the vacancy has moved from the site that is named to a neighbouring one, which may be of another kind. Only the nearest neighbours are listed, so longer bonds may be left out.", "The remaining notes are on the crystal's structure and ground state.", "The crystal lies 8 meV per atom above another structure of this formula, one built by analogy with a form of LiTa₃O₈, in space group C2/c."]}, "run_times": {"this_property": ["Our DFT code, r²SCAN single point (24 atoms, 48 k-points): 17 s on 4 vCPUs (Intel Xeon Platinum 8488C).", "Our DFT code, HSE06 single point with band energies (24 atoms, 3×3×3 k-mesh, bands at 3 k-points): 69 s on 16 vCPUs (Intel Xeon).", "Our DFT code, r²SCAN single point with band energies (24 atoms, 4×4×4 k-mesh, bands at 4 k-points): 18 s on 4 vCPUs (Intel Xeon).", "Our DFT code, r²SCAN DFPT Γ-point phonons, permittivity and Born charges with their ground state (24 atoms, 48 k-points, further k-points of its own for the field's response): 2.7 min on 4 vCPUs (Intel Xeon 6975P-C).", "pydefect, finite-size charge corrections, 14 runs: 2 to 3 s each on 4 vCPUs, summing to 31 s.", "Its runs, timed or not, include those on the perfect crystal, and the semilocal search for the defect's structures."]}}